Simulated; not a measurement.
{"property": "charge levels of a point defect", "host": "quartz-type GeO₂", "formula": "GeO2", "space_group": "P3_121", "defect": "an interstitial H", "symbol": "H_i", "method": "The defects' values and the gaps are calculated by DFT, and not measured. The main ones are the hybrid HSE06's, with PBE0's and r²SCAN's beside them where those were obtained. The program is the DFT code, a plane-wave PAW code, at 420 eV, with one mean-value k-point in each supercell. In every functional the cell is held at r²SCAN's lattice, and the host's sites and the distances between them are r²SCAN's. At each charge r²SCAN relaxed many starts in the small cell (sites, bonds made or broken, spins and random moves), and the best of those in the main cell. HSE06 then relaxed the best few at the charges that might be stable, with further starts where a carrier might settle on one atom. PBE0, whose gap is wider, relaxed HSE06's lowest states again. Charged cells have Kumagai and Oba's correction (Phys. Rev. B 89, 195205), by our own code, with the static permittivity. Band edges are the perfect crystal's in the same functional, a hybrid's from a coarse mesh plus r²SCAN's change to a fine one, and they aren't shifted to the measured gap. As a check of the size, r²SCAN's lowest structures were relaxed again in the large cell. There is no spin–orbit coupling, dispersion term or vibrational energy. Each run's spin is collinear and fixed. Open shells with no net spin were tried only on dangling bonds in a covalent crystal, or where some moments had turned over by themselves. Holes on separate anions were mostly tried only with parallel spins, so their net spin is undecided.", "known_error": "Against 60 measured levels of pairs, most of them in Si and none a deep one in an oxide, this method's HSE06 missed by 0.09 eV on average and by at most 0.42, so close levels or spins may be in the wrong order, and 14 of the 60 came out metastable or at or beyond a band's edge. Against 18 measured binding energies HSE06 missed by 0.21 eV on average and by at most 0.74, nearly always binding too strongly. Other functionals' values weren't checked against measurements. Levels in wide-gap oxides and nitrides are probably less sure, since they move with the share of exact exchange. The large cell moved about 95% of r²SCAN's levels and bindings by 0.09 eV or less, though it tends to move a layered host's further. Searching 61 defects again, with three times the random moves, found a lower state in HSE06 for 5 of them, by 0.2 to 0.5 eV, and at 7 of 183 stable charges.", "definitions": "Each charge has the lowest sites, shape and spin that were found for it, so a level may join states on unlike sites. Levels are thermodynamic. Stable charges, structures and unlabelled values are HSE06's. A level at or just beyond an edge is of a localised state, and may lie inside the real gap, above all where HSE06's is too narrow. Another functional's values are for the same charges, from its own valence band, and may lie outside its own gap. They're left out where no such state was obtained in it, or its lowest isn't counted. A state isn't counted if a carrier has over 30% of its weight spread on the far half of the atoms, so shallow, hydrogen-like levels are missing, and such a donor or acceptor shows as charged across the gap. Nor is one in which the host breaks down at an extreme charge, by joining its anions with more holes than the parts bring or by further atoms leaving their sites, though most that have a milder charge's shape do count, as do most pairs with v_O at +2. Such states weren't searched in full. A state's energy is its cell's less the perfect cell's, with its electrons exchanged at the valence band's top and no reservoir for its atoms. Its nearest atoms are in Å from its middle. An atom's moment is the spin in its share of the cell, which can be a neighbour's dangling bond's. A small v is a vacancy.", "notes_with_values_in_HSE06_unless_they_name_another_method": ["Some of these results are doubtful; see the notes after them."], "band_gap_eV": {"HSE06": 5.47, "PBE0": 6.21, "r2SCAN": 4.22}, "stable_charges_in_HSE06": [1, -1], "charge_transition_levels": [{"transition": "(+1/-1)", "above_valence_band_eV": {"HSE06": 4.79, "PBE0": 5.19, "r2SCAN": 3.84, "r2SCAN_in_the_large_cell": 3.84}, "below_conduction_band_in_HSE06_eV": 0.68}], "levels_of_metastable_charges_between": [{"transition": "(+1/0)", "above_valence_band_eV": {"HSE06": 5.16, "PBE0": 5.56, "r2SCAN": 4.15, "r2SCAN_in_the_large_cell": 4.14}, "below_conduction_band_in_HSE06_eV": 0.31}, {"transition": "(0/-1)", "above_valence_band_eV": {"HSE06": 4.42, "PBE0": 4.82, "r2SCAN": 3.52, "r2SCAN_in_the_large_cell": 3.53}, "below_conduction_band_in_HSE06_eV": 1.04}], "states": [{"method": "HSE06", "charge": 1, "stable_for_fermi_levels_eV": [0.0, 4.79], "net_spin_μB": 0, "structure": "One H lies between the sites, with 1 O at 0.99 Å.", "energy_eV": {"HSE06": -19.277}, "of_which_Kumagai_Oba_correction_eV": 0.296, "nearest_atoms": ["H 0.00 0.00 0.00", "O 0.85 0.47 0.15", "O -1.72 -0.95 -0.35", "Ge 2.09 -0.72 0.88", "Ge 1.10 1.82 -1.14"], "next_state_found": {"method": "HSE06", "higher_by_eV": {"HSE06": 0.07}, "net_spin_μB": 0, "structure": "One H lies between the sites, with 1 O at 0.98 Å."}}, {"method": "HSE06", "charge": 0, "stable_for_fermi_levels_eV": null, "net_spin_μB": 1, "structure": "One H lies between the sites, with 1 O at 0.98 Å. Its largest moments, in μB, are 0.47 on Ge and 0.12 on O.", "energy_eV": {"HSE06": -14.12}, "of_which_Kumagai_Oba_correction_eV": 0}, {"method": "HSE06", "charge": -1, "stable_for_fermi_levels_eV": [4.79, 5.47], "net_spin_μB": 0, "structure": "One O lies between the sites, with 1 H at 0.97 Å, 2 Ge at 1.99 to 2.07 Å and 1 O at 2.44 Å. One H lies between the sites, with 1 O at 0.97 Å. A 2-fold site of O is empty, 1.37 Å from the O and 1.85 Å from the H. Those two atoms are 0.97 Å apart. Of the host's other atoms, these have drawn together: Ge–Ge from 3.16 to 2.49 Å.", "energy_eV": {"HSE06": -9.695}, "of_which_Kumagai_Oba_correction_eV": 0.226, "nearest_atoms": ["O 0.13 -0.12 -0.46", "H -0.03 -0.86 0.14", "Ge -1.39 1.11 -0.07", "Ge 0.42 1.71 1.52", "O -0.15 -2.46 1.04", "Ge 1.43 -0.72 -1.96"], "next_state_found": {"method": "HSE06", "higher_by_eV": {"HSE06": 0.06}, "net_spin_μB": 0, "structure": "One O lies between the sites, with 1 H at 0.97 Å, 2 Ge at 2.01 to 2.10 Å and 2 O at 2.54 to 2.61 Å. One H lies between the sites, with 1 O at 0.97 Å. A 2-fold site of O is empty, 1.46 Å from the O and 1.88 Å from the H. Those two atoms are 0.97 Å apart. Of the host's other atoms, these have drawn together: Ge–Ge from 3.16 to 2.48 Å."}}, {"method": "HSE06", "charge": -2, "stable_for_fermi_levels_eV": null, "net_spin_μB": 1, "structure": "One O lies between the sites, with 1 H at 0.97 Å, 2 Ge at 1.99 to 2.00 Å and 3 O at 2.35 to 2.52 Å. One H lies between the sites, with 1 O at 0.97 Å. A 2-fold site of O is empty, 2.17 Å from the O and 2.31 Å from the H. Those two atoms are 0.97 Å apart. Its largest moments, in μB, are 0.29 on Ge and 0.24 on Ge.", "energy_eV": {"HSE06": -3.081}, "of_which_Kumagai_Oba_correction_eV": 0.927}], "search": {"charges_tried": [-3, -2, -1, 0, 1], "r2SCAN_relaxations_in_the_small_cell": 385, "r2SCAN_relaxations_in_the_main_cell": 41, "HSE06_relaxations": 18}, "host_crystal": {"lattice": "relaxed in r²SCAN", "primitive_cell_Å": ["4.9865 0.0000 0.0000", "-2.4932 4.3184 0.0000", "0.0000 0.0000 5.6772"], "atoms_Å": ["Ge 2.2495 0.0000 1.8924", "Ge -1.1247 1.9481 3.7848", "Ge 1.3685 2.3703 0.0000", "O -1.2737 3.0090 2.4028", "O 0.5242 1.7109 4.2952", "O 0.7495 3.9169 0.5104", "O 3.2427 0.4015 3.2744", "O 1.2196 1.3094 1.3820", "O 3.0174 2.6075 5.1668"], "static_permittivity_in_r2SCAN_xx_yy_zz": [5.9, 5.9, 6.0], "supercells": {"small": {"atoms": 72, "nearest_image_Å": 10.3}, "main": {"atoms": 126, "nearest_image_Å": 12.4, "matrix": [[0, 1, -2], [2, -1, 0], [-3, -2, 0]], "k_point": [0.23, 0.353, -0.208]}, "large": {"atoms": 270, "nearest_image_Å": 16}}}, "notes_on_the_results": {"notes_with_values_in_HSE06_unless_they_name_another_method": ["H_i(-1) has more of the host's atoms off their sites than at +1, so its further carriers may be held by the rearranged host as much as by the defect.", "In HSE06 the host traps a hole by itself, 0.03 eV from the band's edge, so a further one that a defect holds no more than 0.05 eV deeper isn't counted."]}, "run_times": ["search of many r²SCAN relaxations, four at a time, in the small cell, 5 runs (73 atoms): 873 to 2,146 s each on 16 vCPUs (AMD EPYC).", "r²SCAN relaxation, in the main cell, 42 runs: 32 to 283 s each on 8 vCPUs (AMD EPYC).", "HSE06 band edges, in the primitive cell (9 atoms): 16 s on 32 vCPUs (AMD EPYC).", "r²SCAN band edges, in the primitive cell, 2 runs (9 atoms): 5 to 15 s each on 32 vCPUs (AMD EPYC).", "HSE06 relaxation, in the main cell, 19 runs: 5 to 18 s each on one H100.", "r²SCAN relaxation, in the large cell, 4 runs: 4 to 11 s each on one H100.", "PBE0 relaxation, in the main cell, 4 runs: 5 to 7 s each on one H100.", "PBE0 band edges, in the primitive cell (9 atoms): 15 s on 32 vCPUs (AMD EPYC)."]}